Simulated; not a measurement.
{"formula": "K3Mn2F7", "space_group": "I4/mmm", "property": "lattice thermal conductivity", "of": {"temperature_K": 300}, "method": {"name": "harmonic phonons by finite displacements in r²SCAN+U", "program": "Our DFT code for the forces and phonopy 4.13 for the interpolation, with our own scripts for the force constants and sums", "known_error": "In our tests of r²SCAN, 11 of 136 crystals with a measured structure had an imaginary mode, and in 7 crystals whose lowest mode was at 20i to 73i cm⁻¹, VASP's lay within 9 cm⁻¹ of it."}, "notes": ["Its magnetic state has less symmetry than its space group, as has any distortion that comes with it, which can split modes, and where it makes two kinds of one named point, the softer is listed.", "Wavevectors q are in the reciprocal axes of the conventional cell.", "The remaining notes are on the crystal's structure and ground state.", "In our tests on five chlorides and bromides, the gap in r²SCAN with a U was up to 1.5 eV too narrow. We have tested no fluoride, whose gap may be several eV too narrow.", "r²SCAN+U can choose the wrong magnetic order, or give one to a crystal that really has none."], "caution": "Some of these results are doubtful; see the notes after them.", "structure": {"cell": {"a": 4.189, "c": 21.516}, "sites": [["K", "2a", 0, 0, 0], ["K", "4e", 0, 0, 0.1849], ["Mn", "4e", 0, 0, 0.4017], ["F", "2b", 0, 0, 0.5], ["F", "4e", 0, 0, 0.3046], ["F", "8g", 0, 0.5, 0.0962]], "relaxed_in": "r²SCAN+U (U = 1.7 eV on Mn)", "starting_structure": "a calculated one from the Materials Project"}, "values": {"conductivity_W_per_m_K": null}, "ground_state": {"method": "r²SCAN+U", "program": "our DFT code", "energy_above_hull_meV_per_atom": 0, "magnetic_order": "antiferromagnetic"}, "notes_on_the_results": {"notes": ["No conductivity was calculated, since the Boltzmann equation needs every phonon to be real.", "There are imaginary modes at 2 of the 5 wavevectors that were calculated. The lowest calculated mode is 36i cm⁻¹ at q = (1/2, 1/2, 0). It has 91% of its kinetic energy on F. F moves furthest. So the crystal would distort at 0 K, unless zero-point motion prevents it. Heat can make such a structure stable, which harmonic phonons can't show."]}, "run_times": {"this_property": ["Our DFT code, r²SCAN+U single point (24 atoms, 36 k-points, spin-polarised): 28 s on 4 vCPUs (AMD EPYC).", "Our DFT code, r²SCAN+U single point, 53 runs (spin-polarised): from 12 s (24 atoms, 36 k-points) to 36 s (48 atoms, 18 k-points) on 16 vCPUs, summing to 21 min.", "Our DFT code, PBEsol+U single point (24 atoms, 32 k-points, spin-polarised): 13 s on 4 vCPUs (AMD EPYC).", "Our DFT code, PBEsol+U single point (24 atoms, 100 k-points, spin-polarised): 14 s on 16 vCPUs (AMD EPYC).", "Our DFT code, PBEsol+U relaxation (24 atoms, 32 k-points, spin-polarised, 5 steps): 15 s on 16 vCPUs (AMD EPYC).", "Our DFT code, PBEsol+U single point with band energies, 2 runs (24 atoms, 100 k-points, spin-polarised): 15 s (bands at 25 k-points) and 29 s (bands at 75 k-points) on 16 vCPUs (AMD EPYC).", "Our DFT code, PBEsol+U DFPT permittivity and Born charges with their ground state (24 atoms, 36 k-points, spin-polarised): 3.0 min on 16 vCPUs (AMD EPYC).", "phonopy, phonon spectrum and thermal properties from given force constants (12 atoms): 4 s on 4 vCPUs (AMD EPYC).", "phonopy, phonon density of states from given force constants (12 atoms): 2 s on 4 vCPUs (AMD EPYC).", "Together these used 6.8 vCPU-hours."]}}